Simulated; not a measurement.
{"series": "The intrinsic stacking fault on (1 1 1) in fcc Ag(1−x)Al(x)", "what_changes": "the composition", "about": "These values are gathered from the members' own records, and the series may have further members that aren't given here. A pair of members is compared in the methods that have both. The methods disagree on it if two put it in opposite orders, each by more than any stated margin, and it's otherwise too close to tell if one is within that margin. Signs are counted likewise. A percentage is null where the mean size is within the margin. Agreement between methods doesn't show that they're right.", "quantities": [{"quantity": "the fault's energy, in mJ/m²", "methods_and_checks": ["r²SCAN relaxed a member in the DFT code, with plane waves and PAW, and any other functional is a single point on that structure, scaled to its own volume but for HSE06 and TASK. The changes from the pure host missed their check against six measured alloys, of Cu, Ag, Ni and Ge. All fell, as measured, but five fell too far, and the median error was 91% (19 mJ/m²). In Cu that can take the energy below zero, where the measured ones stay positive. The one semiconductor was GeSi, whose measured change is within its own error. Real alloys needn't be random."], "members": [{"member": "x = 0", "r2SCAN": 15.8, "PBEsol": 21.2, "RPBE": 10.4}, {"member": "x = 0.083", "note": "Its 3 quasirandom cells span 0.2 mJ/m².", "r2SCAN": 6.2, "PBEsol": 2.6, "RPBE": 5.3}, {"member": "x = 0.167", "note": "Its 3 quasirandom cells span 8.7 mJ/m².", "r2SCAN": 3.2, "PBEsol": 0.0, "RPBE": 4.5}], "agreement": {"margin": 3.0, "all methods": {"on_each_member's_sign": {"agree": 1, "disagree": 0, "too_close_to_tell": 2}, "on_each_pair's_order": {"agree": 2, "disagree": 0, "too_close_to_tell": 1}}, "PBEsol against r2SCAN": {"on_each_member's_sign": {"agree": 1, "disagree": 0, "too_close_to_tell": 2}, "on_each_pair's_order": {"agree": 2, "disagree": 0, "too_close_to_tell": 1}, "mean_difference": -0.467, "mean_absolute_difference_as_percent_of_the_mean_size": 48.4, "mean_absolute_difference_in_changes_between_members_as_percent_of_their_mean_size": 71.4}, "RPBE against r2SCAN": {"on_each_member's_sign": {"agree": 3, "disagree": 0}, "on_each_pair's_order": {"agree": 2, "disagree": 0, "too_close_to_tell": 1}, "mean_difference": -1.67, "mean_absolute_difference_as_percent_of_the_mean_size": 30.2, "mean_absolute_difference_in_changes_between_members_as_percent_of_their_mean_size": 53.2}}}]}